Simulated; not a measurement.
{"formula": "YIn2F4", "space_group": "I4/mmm", "property": "electric field gradients and quadrupole couplings", "method": {"name": "r²SCAN", "program": "dft", "known_error": "In our tests on 74 crystals, 83 quadrupole couplings of various elements lay typically 10% from the measured ones, and within 25% four times in five, though small ones can be far off."}, "notes": ["The gradients are for atoms at rest. Vzz is the tensor's principal value of largest size. A coupling is the size of eQVzz/h, for the isotope's tabulated quadrupole moment Q (Stone, IAEA, INDC(NDS)-0833, 2021). A site's number counts its element's sites in the structure's order.", "Spin–orbit coupling is left out, which can move the gradients at and beside In. In our tests it moved some heavy elements' by next to nothing, and Bi's in Bi₂Se₃ by over half."], "caution": "Some of these results are doubtful; see the notes after them.", "structure": {"cell": {"a": 4.342, "c": 17.954}, "sites": [["Y", "2a", 0, 0, 0], ["In", "4e", 0, 0, 0.2417], ["F", "4c", 0, 0.5, 0], ["F", "4e", 0, 0, 0.1208]], "relaxed_in": "r²SCAN", "starting_structure": "a calculated one from the Alexandria database"}, "values": {"sites": {"Y": {"Vzz_1e21_V_per_m2": 0.23, "asymmetry": 0.0}, "In": {"Vzz_1e21_V_per_m2": 10.9, "asymmetry": 0.0, "Vzz_axis": "along c (towards a neighbouring F)", "isotope": "115In", "quadrupole_coupling_size_MHz": 204, "highest_NQR_line_MHz": 34.0}, "F1": {"Vzz_1e21_V_per_m2": 3.2, "asymmetry": 0.01}, "F2": {"Vzz_1e21_V_per_m2": 6.88, "asymmetry": 0.0}}}, "ground_state": {"method": "r²SCAN", "program": "dft", "energy_above_hull_meV_per_atom": 130, "magnetic_order": "none"}, "notes_on_the_results": {"notes": ["By Löwdin's projections, In's p orbital along the axis of Vzz holds 0.23 electrons, and the two across it 0.59 each on average. These counts move charge from anions to cations, so they compare only between sites with like neighbours, and to about 0.03 electron. In our tests such counts followed large changes of a gradient, but not always those of about 10%.", "At Y, F1 and F2, a coarser mesh of k-points may change the gradient by up to a quarter, or by 0.04 × 10²¹ V/m² where it is small."]}, "run_times": {"this_property": ["r²SCAN single point with electric field gradients (7 atoms, 2,352 k-points): 8 s on 16 vCPUs (AMD EPYC).", "r²SCAN single point with electric field gradients (7 atoms, 1,125 k-points): 12 s on 4 vCPUs (AMD EPYC).", "r²SCAN single point (7 atoms, 512 k-points): 9 s on 4 vCPUs (AMD EPYC).", "Together these used 3.5 vCPU-minutes."]}}